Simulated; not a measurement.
{"formula": "AgCuF3", "space_group": "P2_1/c", "property": "effective masses", "method": {"name": "r²SCAN without spin–orbit coupling or phonons, as the bare bands' conductivity masses, averaged over each edge's carriers at 300 K", "program": "The DFT code and BoltzTraP2 26.3.1"}, "notes": ["A carrier's mass is the harmonic mean over directions.", "The distance to the next band is the least at one k-point, among the states within 0.1 eV of the edge.", "The moments are held in their order, which a real crystal may have lost at 300 K. Another order, even of nearly the same energy, can halve or double a heavy mass.", "Coordinates of k are in the reciprocal axes of the conventional cell.", "The remaining notes are on the crystal's structure and ground state.", "r²SCAN can choose the wrong magnetic order, or give one to a crystal that really has none."], "caution": "Some of these results are doubtful; see the notes after them.", "structure": {"cell": {"a": 7.039, "b": 5.565, "c": 7.062, "beta": 113.72}, "sites": [["Ag", "4e", 0.094, 0.2158, 0.103], ["Cu", "4e", 0.4105, 0.7464, 0.8859], ["F", "4e", 0.1386, 0.642, 0.2381], ["F", "4e", 0.3195, 0.123, 0.4612], ["F", "4e", 0.4125, 0.5986, 0.6356]], "relaxed_in": "r²SCAN", "starting_structure": "a calculated one from the Alexandria database"}, "values": {"electron_mass_mₑ": 11, "electron_masses_by_direction_mₑ": {"at 4° from the normal to the ab plane": 6.8, "at 4° from a": 15, "along b": 17}, "electron_density_of_states_mass_mₑ": 12, "effective_density_of_conduction_states_at_300_K_per_cm3": 1.1e+21, "conduction_bottom_at": "near k = (0.28, 0, −0.61)", "distance_to_the_next_conduction_band_of_its_spin_eV": 0.0, "hole_mass_mₑ": 8.3, "hole_masses_by_direction_mₑ": {"along [10−1]": 4.5, "along [101]": 10, "along b": 23}, "hole_density_of_states_mass_mₑ": 9.8, "effective_density_of_valence_states_at_300_K_per_cm3": 7.7e+20, "valence_top_at": "Γ", "distance_to_the_next_valence_band_of_its_spin_eV": 0.0}, "ground_state": {"method": "r²SCAN", "program": "dft", "energy_above_hull_meV_per_atom": 1, "magnetic_order": "antiferromagnetic"}, "notes_on_the_results": {"notes": ["HSE06 puts the conduction bottom at Γ, so the electrons' masses may differ from these.", "HSE06 puts the valence top near k = (0, 0.33, 0), so the holes' masses may differ from these.", "The gap of these bands, 1.34 eV, is well under HSE06's, 3.31, but HSE06 can overstate the gaps of such compounds, so either may be the nearer.", "The remaining notes are on the crystal's structure and ground state.", "Without a U, the gap in r²SCAN of a compound with moments on an open d shell can be several times too narrow."], "on_the_method": {"known_error": "We have no test on magnets or on bands as narrow as its electrons' and holes', whose masses depend strongly on the functional, and whose real carriers often hop as small polarons."}}, "run_times": {"this_property": ["r²SCAN single point with band energies, 5 runs (20 atoms, 160 k-points, spin-polarised): from 27 s (bands at 1 k-point) to 2.2 min (bands at 298 k-points) on 16 vCPUs, summing to 6.5 min.", "BoltzTraP2, band interpolation and Boltzmann transport (20 atoms, 22 bands, 328 irreducible k-points): 7 s on 4 vCPUs (AMD EPYC).", "Together these used 1.7 vCPU-hours."]}}